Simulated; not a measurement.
{"formula": "Mg3Fe2O7", "space_group": "Cmc2_1", "property": "surface energy and band edges", "of": {"face": "(2 0 1)", "terminations": ["Mg, with 2 O (out of 3 O) at 0.36 Å and O at 0.51 Å beneath it as cut", "O (out of 3 O), with O at 0.21 Å, Mg at 0.59 Å, O at 0.86 Å, O at 1.06 Å, Fe at 1.18 Å, MgFe at 1.58 Å, O at 2.18 Å and 3 O at 2.31 Å beneath it as cut"]}, "method": {"name": "r²SCAN+U (U = 2.5 eV on Fe) on a slab", "program": "dft"}, "notes": ["The cut isn't flat, but goes round some atoms.", "The cut breaks 19.5 Mg–O (2.01 to 2.60 Å) and 9.8 Fe–O (1.94 to 2.11 Å) bonds per nm², for the two new faces together.", "The slab's two sides differ, so its energy and stress are their means, and any pair of numbers is in the order of the terminations.", "With a U, the d or f electrons at a face may have several states, and no other was sought.", "The slab is bare and stoichiometric. A learned potential (PET-OMat) chose its cut.", "The remaining notes are on the crystal's structure and ground state.", "In our tests on oxides, the gap in r²SCAN with a U missed measured ones by 0.5 eV on average, and was about as often too wide as too narrow.", "r²SCAN+U can choose the wrong magnetic order, or give one to a crystal that really has none."], "caution": "Some of these results are doubtful; see the notes after them.", "structure": {"cell": {"a": 17.212, "b": 5.037, "c": 5.397}, "sites": [["Mg", "4a", 0, 0.2392, 0], ["Mg", "8b", 0.1912, 0.2436, 0.1574], ["Fe", "8b", 0.1047, 0.248, 0.579], ["O", "4a", 0, 0.378, 0.6278], ["O", "8b", 0.0783, 0.0613, 0.2384], ["O", "8b", 0.1324, 0.4535, 0.8868], ["O", "8b", 0.2056, 0.129, 0.528]], "relaxed_in": "r²SCAN+U (U = 2.5 eV on Fe)", "starting_structure": "a calculated one from the Alexandria database", "slab": {"atoms": 240, "thickness_A": 22.9, "surface_cell": {"a": 10.07, "b": 10.46, "gamma": 103.9}}}, "values": {"mean_surface_energy_J_per_m2": null, "ionisation_energy_eV": null, "electron_affinity_eV": null}, "ground_state": {"method": "r²SCAN+U", "program": "dft", "energy_above_hull_meV_per_atom": 103, "magnetic_order": "antiferromagnetic"}, "notes_on_the_results": {"notes": ["As cut, the slab has an electric field inside, from a polar cut or from charge that passes between its sides, and it wasn't relaxed. Another termination of this face needn't have one. Such a field tilts a slab's levels, and makes its energy depend on its thickness. So its figures are unreliable, and none is given as a value."], "on_the_method": {"known_error": "None applies, since it gives no value."}}, "run_times": {"this_property": ["The learned potential PET-OMat, first guess at the structure, which DFT may not use (48 atoms): 10 s on 4 vCPUs (AMD EPYC).", "The learned potential PET-OMat, screening and relaxations of candidate slabs, 6 runs: from 18 s (at most 96 atoms) to 8.6 min (at most 200 atoms, 1 face) on 16 vCPUs, summing to 24 min.", "r²SCAN+U single point, 20 runs (spin-polarised): from 39 s (48 atoms, 96 k-points) to 37 min (240 atoms, 9 k-points, cell with vacuum) on 16 vCPUs, summing to 2.9 h.", "r²SCAN+U single point, 6 runs (spin-polarised, cell with vacuum): from 19 min (144 atoms, 66 k-points) to 55 min (240 atoms, 36 k-points) on 32 vCPUs (Intel Xeon), summing to 3.5 h.", "r²SCAN+U relaxation in a fixed cell, 11 runs (spin-polarised): from 4.1 min (48 atoms, 72 k-points, 5 steps) to 27 min (144 atoms, 9 k-points, cell with vacuum, 8 steps) on 16 vCPUs, summing to 1.9 h.", "r²SCAN+U relaxation in a fixed cell, 4 runs (spin-polarised): from 12 min (48 atoms, 540 k-points, 7 steps) to 51 min (240 atoms, 16 k-points, cell with vacuum, 8 steps) on 32 vCPUs (Intel Xeon), summing to 1.8 h.", "r²SCAN+U single point with band energies, 2 runs (spin-polarised, cell with vacuum): 47 min (144 atoms, 66 k-points, bands at 22 k-points) and 51 min (240 atoms, 36 k-points, bands at 14 k-points) on 32 vCPUs (Intel Xeon).", "r²SCAN+U single point with band energies, 4 runs (spin-polarised): from 18 s (48 atoms, 16 k-points, bands at 1 k-point) to 10 min (144 atoms, 24 k-points, bands at 29 k-points, cell with vacuum) on 16 vCPUs, summing to 18 min.", "HSE06 single point with band energies (48 atoms, 16 k-points, bands at 1 k-point, spin-polarised): 2.4 min on 32 vCPUs (Intel Xeon).", "HSE06 single point, with its SCF unconverged, 2 runs (96 atoms, spin-polarised, cell with vacuum): 38 min (8 k-points) and 43 min (6 k-points) on 32 vCPUs (Intel Xeon).", "HSE06 single point, unfinished (96 atoms, 8 k-points, spin-polarised, cell with vacuum): 19 h on 32 vCPUs (Intel Xeon).", "HSE06 single point, 2 runs (96 atoms, 6 k-points, spin-polarised, cell with vacuum): 3.0 to 3.5 h each on 32 vCPUs (Intel Xeon).", "Together these used 1160 vCPU-hours.", "These runs were for 6 cuts of its faces together."]}}